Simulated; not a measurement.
{"material": "amorphous SiO₂/largely crystalline HfO₂ with an oxide layer of Na", "family": "dipole layers between amorphous silica and largely crystalline hafnia", "design": {"dopant": "Na", "codopant": null, "share": 50}, "added_cations_1e14_per_cm2": {"Na": 7.26}, "method": "Learned potentials made this structure. NEP89 quenched the two films, and PET-MAD relaxed them, and then, with every mass set to 25 u, melted the middle of the stack at 5000 K, held it at 3200 K for 4.5 ps, cooled it to 1400 K in 9 ps and then to 100 K, and relaxed it. r²SCAN at 500 eV (PAW, Γ point, dipole correction) then relaxed it for up to 12 steps, towards 0.12 eV/Å. Atoms tagged 0 stayed where the potentials put them, and those tagged 2 moved as one body. The undoped stacks' and crystalline oxides' values were calculated beforehand in the DFT code, with the same PAW files. A threshold shift is the vacuum step of a blank, which is the same stack with a layer of HfO₂, less this stack's.", "check_against_measurements": "This method missed its check: for six elements, differences between mean shifts were 0.32 V off, where 0.25 was allowed and predicting no change gives 0.44. That supports a large change's direction, and not its size. The other quantities are unchecked. No measured shift was compared for Na.", "limits": "There is no silicon channel, gate metal or fixed charge, and the layer was put at the interface by hand. The potentials have no explicit long-range electrostatics. PET-MAD's energies favour large dipoles more than r²SCAN's do, so it probably exaggerates differences between layers. The slab's free faces can set its gap. The melt's height is fixed by an assumed volume for each oxide, which the added thickness mostly repeats.", "note": "This is one small glass. Its step scatters from glass to glass by 0.6 to 1.2 V, depending on the layer, so only the mean of many is a prediction. A state's shares are as the DFT code divides it among the atoms, and another division would give other shares.", "zero_of_the_shifts": "The blank only adds HfO₂ to HfO₂, which should shift nothing, yet its vacuum step lies 0.26 ± 0.05 V from that of the stack with no layer, for an unknown cause. So the zero of these shifts is unsure by about that much, and those from the blank were mostly more negative than the measured ones.", "threshold_shift_of_all_cells_V": {"mean": -1.595, "standard_error": 0.097, "cells": 127, "mean_from_the_stack_with_no_layer": -1.33}, "r2SCAN": {"vacuum_step_hafnia_less_silica_eV": 0.14, "slab_gap_eV": 3.275, "highest_filled_state_shares": {"O": 0.92, "Si": 0.0, "Hf": 0.07, "Na": 0.01}, "lowest_empty_state_shares": {"O": 0.68, "Si": 0.26, "Hf": 0.01, "Na": 0.06}, "threshold_shift_V": -0.687, "largest_force_left_eV_per_angstrom": 0.087, "dopants": {"Na": {"effective_coordination_number": 3.95, "oxygen_bond_angstrom": 2.365, "share_of_its_oxygens_on_Si": 0.54, "share_of_its_oxygens_on_Hf": 0.62}}, "Si_O_Si_bridges": 45, "oxygens_on_one_Si": 7, "O_O_bonds": 0}, "structure_from_the_learned_potentials": {"cell_angstrom": [10.5, 10.5, 28.0], "elements": "O O Si Si O O O O O Si O O O Si Si Si O O Si O Si O O Si O Si O Si O O O O O O O Si Si O Si O Si Si Si O O O Si Si O Si O O O O Si O O Si O O O O O O Si O O O O O Si O Hf O O O O Hf Hf Hf O O O O O Hf O Hf O Hf O O O O Hf Hf O O Hf O O O Hf Hf Hf O O O O Hf O O Hf O O Hf Hf O O O O O O O O Hf O Hf O O O O Hf O O O Hf Hf O Hf O O Hf O O Na Na Na O Na O Na O Na Na Na", "tags": "010111000101001111101011001110110110000000100001010000011011101101010011221212221111212121112222121211121222112221121122122111121112122122211212111111111111", "positions_angstrom": [[4.548, 9.423, 6.199], [9.982, 3.512, 9.145], [1.286, 8.733, 8.808], [0.768, 2.621, 9.703], [3.561, 1.652, 13.365], [3.332, 0.518, 10.32], [8.358, 1.677, 8.369], [8.595, 7.397, 7.662], [8.01, 4.345, 7.474], [4.684, 6.632, 10.195], [7.079, 8.586, 5.709], [0.826, 1.452, 10.861], [4.397, 6.359, 8.586], [4.321, 5.8, 7.089], [5.019, 8.446, 12.322], [3.159, 0.112, 13.668], [8.495, 8.378, 9.967], [9.179, 5.898, 10.041], [9.226, 5.17, 11.516], [0.946, 1.65, 8.351], [9.316, 7.238, 9.126], [2.76, 8.645, 8.12], [5.876, 1.209, 9.579], [4.555, 2.871, 13.763], [8.089, 6.135, 5.483], [7.242, 4.876, 6.13], [6.377, 9.1, 11.637], [4.299, 1.655, 9.668], [4.407, 9.621, 13.249], [6.336, 0.711, 5.227], [4.117, 7.947, 11.029], [10.34, 5.71, 12.647], [6.229, 2.314, 7.266], [5.445, 7.16, 13.239], [9.405, 0.481, 18.444], [0.662, 1.818, 6.74], [0.393, 9.435, 6.133], [3.767, 2.085, 8.201], [6.037, 2.273, 5.669], [2.039, 2.406, 6.164], [8.977, 3.139, 7.938], [6.831, 1.205, 8.267], [1.876, 0.221, 11.002], [0.237, 0.528, 5.834], [6.647, 10.227, 7.646], [4.456, 2.57, 5.528], [3.451, 2.866, 6.783], [7.372, 7.922, 11.065], [1.895, 8.942, 5.691], [0.474, 4.148, 12.843], [9.952, 2.892, 6.655], [6.951, 3.549, 5.157], [3.434, 4.455, 7.066], [9.718, 8.455, 5.54], [8.378, 7.651, 6.075], [4.271, 2.903, 10.627], [1.98, 3.646, 10.041], [3.227, 8.516, 6.546], [1.972, 10.323, 12.577], [8.156, 7.402, 12.358], [2.757, 10.46, 15.201], [3.613, 6.975, 6.219], [4.454, 4.035, 12.65], [3.695, 5.491, 10.771], [6.135, 9.835, 6.148], [6.307, 6.806, 10.372], [0.512, 7.299, 8.984], [0.046, 3.394, 14.157], [0.296, 9.447, 7.746], [5.799, 5.492, 6.523], [3.287, 3.998, 11.351], [1.301, 9.412, 10.24], [1.468, 0.183, 21.313], [5.302, 8.938, 20.834], [9.601, 3.458, 17.921], [0.099, 0.187, 22.786], [0.899, 7.237, 19.124], [9.305, 1.933, 22.414], [1.467, 7.184, 21.312], [9.305, 8.932, 22.416], [2.056, 4.166, 12.487], [2.607, 7.113, 15.285], [6.171, 5.477, 16.913], [6.351, 9.081, 17.002], [5.348, 7.186, 22.792], [7.446, 7.15, 17.19], [8.159, 0.183, 22.842], [5.177, 5.265, 18.656], [2.58, 1.933, 21.03], [10.416, 5.227, 18.644], [3.452, 5.859, 18.081], [8.797, 8.661, 17.655], [0.1, 7.186, 22.787], [8.159, 3.684, 22.84], [4.052, 8.932, 22.417], [6.716, 7.184, 21.318], [3.462, 8.658, 17.847], [0.052, 5.439, 20.829], [5.572, 1.977, 18.713], [7.828, 1.934, 21.03], [4.173, 0.549, 18.221], [8.696, 6.065, 18.182], [7.19, 6.18, 13.688], [1.467, 3.684, 21.313], [5.188, 9.128, 18.647], [8.159, 7.183, 22.843], [5.348, 0.185, 22.791], [7.828, 5.434, 21.029], [6.0, 2.246, 14.185], [7.898, 0.048, 17.184], [7.83, 8.933, 21.03], [5.348, 3.685, 22.792], [4.052, 5.433, 22.418], [1.316, 3.696, 19.255], [1.419, 1.686, 17.044], [4.052, 1.932, 22.419], [10.455, 9.055, 18.714], [6.13, 7.227, 18.995], [0.053, 8.938, 20.83], [5.302, 5.438, 20.835], [6.501, 3.707, 19.302], [0.099, 3.685, 22.785], [2.907, 3.684, 22.84], [8.631, 0.129, 15.425], [6.742, 1.858, 17.015], [0.243, 2.047, 18.627], [4.635, 3.425, 17.692], [6.717, 0.182, 21.319], [6.581, 0.158, 19.179], [7.784, 4.891, 12.159], [8.003, 7.114, 15.248], [2.907, 0.183, 22.841], [2.204, 7.099, 17.083], [0.052, 1.938, 20.828], [2.581, 8.934, 21.026], [7.331, 4.486, 14.798], [9.304, 5.433, 22.415], [6.716, 3.684, 21.318], [5.301, 1.939, 20.834], [6.038, 3.548, 15.997], [0.822, 5.582, 16.954], [2.906, 7.183, 22.84], [2.477, 10.466, 17.223], [2.58, 5.434, 21.028], [10.005, 3.668, 11.55], [8.046, 2.91, 13.232], [2.542, 3.834, 16.87], [3.483, 5.767, 13.892], [1.006, 8.997, 16.994], [1.915, 5.511, 8.958], [1.374, 0.077, 19.155], [6.599, 10.475, 14.225], [4.206, 3.692, 15.14], [0.142, 1.398, 15.118], [9.546, 4.604, 15.779], [9.889, 8.521, 15.242]]}, "structure_after_r2SCAN": {"cell_angstrom": [10.5, 10.5, 28.0], "elements": "O O Si Si O O O O O Si O O O Si Si Si O O Si O Si O O Si O Si O Si O O O O O O O Si Si O Si O Si Si Si O O O Si Si O Si O O O O Si O O Si O O O O O O Si O O O O O Si O Hf O O O O Hf Hf Hf O O O O O Hf O Hf O Hf O O O O Hf Hf O O Hf O O O Hf Hf Hf O O O O Hf O O Hf O O Hf Hf O O O O O O O O Hf O Hf O O O O Hf O O O Hf Hf O Hf O O Hf O O Na Na Na O Na O Na O Na Na Na", "tags": "010111000101001111101011001110110110000000100001010000011011101101010011221212221111212121112222121211121222112221121122122111121112122122211212111111111111", "positions_angstrom": [[4.548, 9.423, 6.199], [9.987, 3.517, 9.131], [1.286, 8.733, 8.808], [0.769, 2.633, 9.702], [3.568, 1.704, 13.268], [3.331, 0.56, 10.329], [8.358, 1.677, 8.369], [8.595, 7.397, 7.662], [8.01, 4.345, 7.474], [4.679, 6.668, 10.187], [7.079, 8.586, 5.709], [0.814, 1.46, 10.851], [4.397, 6.359, 8.586], [4.321, 5.8, 7.089], [5.01, 8.5, 12.279], [3.165, 0.173, 13.635], [8.504, 8.399, 9.955], [9.161, 5.897, 10.016], [9.217, 5.189, 11.504], [0.946, 1.65, 8.351], [9.313, 7.246, 9.129], [2.76, 8.645, 8.12], [5.872, 1.216, 9.572], [4.546, 2.921, 13.722], [8.089, 6.135, 5.483], [7.242, 4.876, 6.13], [6.38, 9.138, 11.6], [4.304, 1.686, 9.673], [4.415, 9.686, 13.202], [6.336, 0.711, 5.227], [4.116, 8.008, 10.978], [10.352, 5.752, 12.594], [6.229, 2.314, 7.266], [5.417, 7.201, 13.178], [9.346, 0.61, 18.375], [0.662, 1.818, 6.74], [0.393, 9.435, 6.133], [3.767, 2.085, 8.201], [6.037, 2.273, 5.669], [2.039, 2.406, 6.164], [8.977, 3.139, 7.938], [6.831, 1.205, 8.267], [1.875, 0.241, 10.998], [0.237, 0.528, 5.834], [6.647, 10.227, 7.646], [4.456, 2.57, 5.528], [3.451, 2.866, 6.783], [7.367, 7.947, 11.046], [1.895, 8.942, 5.691], [0.478, 4.195, 12.812], [9.952, 2.892, 6.655], [6.951, 3.549, 5.157], [3.434, 4.455, 7.066], [9.718, 8.455, 5.54], [8.378, 7.651, 6.075], [4.296, 2.972, 10.579], [1.989, 3.646, 10.021], [3.227, 8.516, 6.546], [1.967, 10.345, 12.568], [8.154, 7.414, 12.324], [2.78, 10.572, 15.17], [3.613, 6.975, 6.219], [4.47, 4.089, 12.611], [3.665, 5.547, 10.762], [6.135, 9.835, 6.148], [6.304, 6.839, 10.341], [0.512, 7.299, 8.984], [0.034, 3.47, 14.135], [0.296, 9.447, 7.746], [5.799, 5.492, 6.523], [3.305, 4.04, 11.339], [1.309, 9.432, 10.228], [1.381, 0.321, 21.244], [5.216, 9.075, 20.764], [9.558, 3.598, 17.827], [0.013, 0.324, 22.716], [0.837, 7.369, 19.059], [9.218, 2.07, 22.344], [1.38, 7.321, 21.242], [9.218, 9.069, 22.346], [2.058, 4.185, 12.454], [2.661, 7.242, 15.219], [6.114, 5.598, 16.846], [6.285, 9.208, 16.932], [5.261, 7.324, 22.722], [7.381, 7.273, 17.138], [8.073, 0.32, 22.772], [5.113, 5.4, 18.597], [2.493, 2.071, 20.96], [10.376, 5.374, 18.569], [3.391, 5.981, 18.018], [8.737, 8.792, 17.575], [0.014, 7.324, 22.717], [8.073, 3.821, 22.771], [3.965, 9.069, 22.348], [6.63, 7.321, 21.249], [3.401, 8.79, 17.797], [-0.034, 5.576, 20.759], [5.505, 2.102, 18.661], [7.741, 2.071, 20.96], [4.111, 0.676, 18.179], [8.649, 6.198, 18.102], [7.158, 6.229, 13.663], [1.38, 3.821, 21.243], [5.128, 9.26, 18.581], [8.072, 7.32, 22.773], [5.261, 0.323, 22.721], [7.742, 5.572, 20.959], [5.978, 2.306, 14.166], [7.832, 0.172, 17.134], [7.744, 9.07, 20.96], [5.262, 3.823, 22.723], [3.965, 5.57, 22.349], [1.25, 3.83, 19.179], [1.361, 1.809, 16.976], [3.966, 2.07, 22.349], [10.397, 9.179, 18.639], [6.073, 7.358, 18.923], [-0.034, 9.075, 20.76], [5.215, 5.576, 20.765], [6.43, 3.84, 19.232], [0.013, 3.822, 22.715], [2.82, 3.822, 22.771], [8.566, 0.274, 15.371], [6.686, 1.983, 16.969], [0.174, 2.185, 18.552], [4.576, 3.55, 17.63], [6.63, 0.32, 21.249], [6.522, 0.289, 19.107], [7.784, 4.909, 12.153], [7.948, 7.213, 15.182], [2.821, 0.32, 22.771], [2.172, 7.235, 16.994], [-0.034, 2.076, 20.758], [2.494, 9.071, 20.956], [7.306, 4.556, 14.773], [9.217, 5.571, 22.345], [6.629, 3.821, 21.249], [5.214, 2.076, 20.765], [5.979, 3.654, 15.973], [0.764, 5.743, 16.865], [2.82, 7.32, 22.77], [2.42, 10.596, 17.193], [2.493, 5.571, 20.958], [10.01, 3.693, 11.528], [8.066, 2.948, 13.295], [2.472, 3.96, 16.83], [3.452, 5.816, 13.867], [0.951, 9.124, 16.915], [1.917, 5.536, 9.006], [1.309, 0.202, 19.081], [6.564, 10.552, 14.199], [4.151, 3.745, 15.079], [0.106, 1.481, 15.084], [9.519, 4.718, 15.734], [9.793, 8.668, 15.189]]}, "run_times": ["melt and quench of 2 cells with the learned potential PET-MAD, 64 runs (156 atoms): 2,113 to 5,849 s each on 4 vCPUs (AMD EPYC, Intel Xeon).", "r²SCAN relaxation, 127 runs (156 atoms): 108 to 734 s each on 16 vCPUs (AMD EPYC, Intel Xeon).", "HSE06 single point, 4 runs (156 atoms): 373 to 751 s each on 16 vCPUs (AMD EPYC, Intel Xeon)."]}